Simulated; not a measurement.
{"series": "A molecule breaks one of a surface atom's bonds (the proton's relay: none; the surface: α-cristobalite SiO₂(101) with 4.9 single silanols per nm²; the site: 1; the bond: to SH; the atom's end groups: (SH); the atom's bonds to the solid: 3)", "what_changes": "the etchant", "about": "These values are gathered from the members' own records, and the series may have further members that aren't given here. A pair of members is compared in the methods that have both. The methods disagree on it if two put it in opposite orders, each by more than any stated margin, and it's otherwise too close to tell if one is within that margin. Signs are counted likewise. A percentage is null where the mean size is within the margin. Agreement between methods doesn't show that they're right.", "quantities": [{"quantity": "the barrier from the lowest earlier minimum on the surface to the saddle, in eV", "methods_and_checks": ["Plane-wave PAW DFT on slabs in VASP 6.6.1, with no zero-point terms. A learned potential proposed the structures, r²SCAN+rVV10 converged them, and any other method is a single point on those. Where 17 saddles from the same search were set against experiments, mostly for small molecules on silicon and metals, r²SCAN+rVV10's energy from the gas was off by 0.38 eV on average (70% of their mean size), and too low in 16. Against seven measured activation energies of eliminations from silanes, halodisilanes and germanes in the gas, r²SCAN+rVV10 with zero-point terms was off by 0.18 eV on average (8%), and missed our mark on the changes between like reactions (0.28 eV off, or about 100% of their mean size). On those molecules ωB97M-V (7%) and CCSD(T) (5%) met our marks. The highest step of one atom's removal didn't predict the measured activation energies of eight whole etches of Si and SiO₂, and missed our mark. Three of those, all by halogens or their atoms, had a stage for which no path to a stable product was found, and the other five were off by 0.8 eV on average (about 80%). These checks, and any counts of repeated searches, are from calculations in our DFT code, another code. The quickest 26 of 28 steps that were searched afresh in both codes had the same sort of outcome, though in one a search found only a part of the path. Their r²SCAN+rVV10 barriers and other energies differed by a mean 0.018 eV (under 2%), and by at most 0.05 eV but for two reaction energies (0.13 and 0.28 eV), whose searches probably found different products. The other 2 weren't compared. RPBE has no dispersion term, so can put a state that dispersion binds, as it does a large adsorbed molecule, far too high. The methods' agreement is therefore also counted without it. A value “on a cluster” is a hybrid's on the slab, corrected to the named method on a cluster that is cut from it, and so isn't independent of that hybrid's."], "members": [{"member": "HCl", "note": "Only a later part of the step has a saddle."}, {"member": "HF", "r²SCAN+rVV10": 1.66, "HSE06-D3(BJ)": 1.79, "rev-vdW-DF2": 1.57, "RPBE": 1.63}, {"member": "H₂O", "note": "Its own record lists a doubt.", "r²SCAN+rVV10": 1.32, "CCSD(T) on a cluster": 1.55, "HSE06-D3(BJ)": 1.42, "rev-vdW-DF2": 1.31, "RPBE": 1.47, "ωB97M-V on a cluster": 1.45}], "agreement": {"margin": 0.03, "all methods but RPBE and CCSD(T) on a cluster and ωB97M-V on a cluster": {"on_each_member's_sign": {"agree": 2, "disagree": 0}, "on_each_pair's_order": {"agree": 1, "disagree": 0}}, "all methods": {"on_each_member's_sign": {"agree": 2, "disagree": 0}, "on_each_pair's_order": {"agree": 1, "disagree": 0}}, "HSE06-D3(BJ) against r²SCAN+rVV10": {"on_each_member's_sign": {"agree": 2, "disagree": 0}, "on_each_pair's_order": {"agree": 1, "disagree": 0}, "mean_difference": 0.115, "mean_absolute_difference_as_percent_of_the_mean_size": 7.7, "mean_absolute_difference_in_changes_between_members_as_percent_of_their_mean_size": 8.8}, "rev-vdW-DF2 against r²SCAN+rVV10": {"on_each_member's_sign": {"agree": 2, "disagree": 0}, "on_each_pair's_order": {"agree": 1, "disagree": 0}, "mean_difference": -0.05, "mean_absolute_difference_as_percent_of_the_mean_size": 3.4, "mean_absolute_difference_in_changes_between_members_as_percent_of_their_mean_size": 23.5}, "RPBE against r²SCAN+rVV10": {"on_each_member's_sign": {"agree": 2, "disagree": 0}, "on_each_pair's_order": {"agree": 1, "disagree": 0}, "mean_difference": 0.06, "mean_absolute_difference_as_percent_of_the_mean_size": 6.0, "mean_absolute_difference_in_changes_between_members_as_percent_of_their_mean_size": 52.9}}}, {"quantity": "the largest rise on the whole way from the reactants to the products, any desorption included, in eV", "methods_and_checks": ["Plane-wave PAW DFT on slabs in VASP 6.6.1, with no zero-point terms. A learned potential proposed the structures, r²SCAN+rVV10 converged them, and any other method is a single point on those. Where 17 saddles from the same search were set against experiments, mostly for small molecules on silicon and metals, r²SCAN+rVV10's energy from the gas was off by 0.38 eV on average (70% of their mean size), and too low in 16. Against seven measured activation energies of eliminations from silanes, halodisilanes and germanes in the gas, r²SCAN+rVV10 with zero-point terms was off by 0.18 eV on average (8%), and missed our mark on the changes between like reactions (0.28 eV off, or about 100% of their mean size). On those molecules ωB97M-V (7%) and CCSD(T) (5%) met our marks. The highest step of one atom's removal didn't predict the measured activation energies of eight whole etches of Si and SiO₂, and missed our mark. Three of those, all by halogens or their atoms, had a stage for which no path to a stable product was found, and the other five were off by 0.8 eV on average (about 80%). These checks, and any counts of repeated searches, are from calculations in our DFT code, another code. The quickest 26 of 28 steps that were searched afresh in both codes had the same sort of outcome, though in one a search found only a part of the path. Their r²SCAN+rVV10 barriers and other energies differed by a mean 0.018 eV (under 2%), and by at most 0.05 eV but for two reaction energies (0.13 and 0.28 eV), whose searches probably found different products. The other 2 weren't compared. RPBE has no dispersion term, so can put a state that dispersion binds, as it does a large adsorbed molecule, far too high. The methods' agreement is therefore also counted without it. A value “on a cluster” is a hybrid's on the slab, corrected to the named method on a cluster that is cut from it, and so isn't independent of that hybrid's."], "members": [{"member": "HCl", "note": "Only a later part of the step has a saddle."}, {"member": "HF", "r²SCAN+rVV10": 1.66, "HSE06-D3(BJ)": 1.79, "rev-vdW-DF2": 1.57, "RPBE": 1.63}, {"member": "H₂O", "note": "Its own record lists a doubt.", "r²SCAN+rVV10": 1.32, "CCSD(T) on a cluster": 1.55, "HSE06-D3(BJ)": 1.42, "rev-vdW-DF2": 1.31, "RPBE": 1.47, "ωB97M-V on a cluster": 1.45}], "agreement": {"margin": 0.03, "all methods but RPBE and CCSD(T) on a cluster and ωB97M-V on a cluster": {"on_each_member's_sign": {"agree": 2, "disagree": 0}, "on_each_pair's_order": {"agree": 1, "disagree": 0}}, "all methods": {"on_each_member's_sign": {"agree": 2, "disagree": 0}, "on_each_pair's_order": {"agree": 1, "disagree": 0}}, "HSE06-D3(BJ) against r²SCAN+rVV10": {"on_each_member's_sign": {"agree": 2, "disagree": 0}, "on_each_pair's_order": {"agree": 1, "disagree": 0}, "mean_difference": 0.115, "mean_absolute_difference_as_percent_of_the_mean_size": 7.7, "mean_absolute_difference_in_changes_between_members_as_percent_of_their_mean_size": 8.8}, "rev-vdW-DF2 against r²SCAN+rVV10": {"on_each_member's_sign": {"agree": 2, "disagree": 0}, "on_each_pair's_order": {"agree": 1, "disagree": 0}, "mean_difference": -0.05, "mean_absolute_difference_as_percent_of_the_mean_size": 3.4, "mean_absolute_difference_in_changes_between_members_as_percent_of_their_mean_size": 23.5}, "RPBE against r²SCAN+rVV10": {"on_each_member's_sign": {"agree": 2, "disagree": 0}, "on_each_pair's_order": {"agree": 1, "disagree": 0}, "mean_difference": 0.06, "mean_absolute_difference_as_percent_of_the_mean_size": 6.0, "mean_absolute_difference_in_changes_between_members_as_percent_of_their_mean_size": 52.9}}}, {"quantity": "the saddle's energy from the gas, in eV", "methods_and_checks": ["Plane-wave PAW DFT on slabs in VASP 6.6.1, with no zero-point terms. A learned potential proposed the structures, r²SCAN+rVV10 converged them, and any other method is a single point on those. Where 17 saddles from the same search were set against experiments, mostly for small molecules on silicon and metals, r²SCAN+rVV10's energy from the gas was off by 0.38 eV on average (70% of their mean size), and too low in 16. Against seven measured activation energies of eliminations from silanes, halodisilanes and germanes in the gas, r²SCAN+rVV10 with zero-point terms was off by 0.18 eV on average (8%), and missed our mark on the changes between like reactions (0.28 eV off, or about 100% of their mean size). On those molecules ωB97M-V (7%) and CCSD(T) (5%) met our marks. The highest step of one atom's removal didn't predict the measured activation energies of eight whole etches of Si and SiO₂, and missed our mark. Three of those, all by halogens or their atoms, had a stage for which no path to a stable product was found, and the other five were off by 0.8 eV on average (about 80%). These checks, and any counts of repeated searches, are from calculations in our DFT code, another code. The quickest 26 of 28 steps that were searched afresh in both codes had the same sort of outcome, though in one a search found only a part of the path. Their r²SCAN+rVV10 barriers and other energies differed by a mean 0.018 eV (under 2%), and by at most 0.05 eV but for two reaction energies (0.13 and 0.28 eV), whose searches probably found different products. The other 2 weren't compared. RPBE has no dispersion term, so can put a state that dispersion binds, as it does a large adsorbed molecule, far too high. The methods' agreement is therefore also counted without it. A value “on a cluster” is a hybrid's on the slab, corrected to the named method on a cluster that is cut from it, and so isn't independent of that hybrid's."], "members": [{"member": "HCl", "note": "Only a later part of the step has a saddle."}, {"member": "HF", "r²SCAN+rVV10": 0.89, "CCSD(T) on a cluster": 1.26, "HSE06-D3(BJ)": 1.07, "rev-vdW-DF2": 0.87, "RPBE": 1.19, "ωB97M-V on a cluster": 1.11}, {"member": "H₂O", "note": "Its own record lists a doubt.", "r²SCAN+rVV10": 0.56, "CCSD(T) on a cluster": 0.82, "HSE06-D3(BJ)": 0.69, "rev-vdW-DF2": 0.61, "RPBE": 1.06, "ωB97M-V on a cluster": 0.72}], "agreement": {"margin": 0.03, "all methods but CCSD(T) on a cluster and RPBE and ωB97M-V on a cluster": {"on_each_member's_sign": {"agree": 2, "disagree": 0}, "on_each_pair's_order": {"agree": 1, "disagree": 0}}, "all methods": {"on_each_member's_sign": {"agree": 2, "disagree": 0}, "on_each_pair's_order": {"agree": 1, "disagree": 0}}, "HSE06-D3(BJ) against r²SCAN+rVV10": {"on_each_member's_sign": {"agree": 2, "disagree": 0}, "on_each_pair's_order": {"agree": 1, "disagree": 0}, "mean_difference": 0.155, "mean_absolute_difference_as_percent_of_the_mean_size": 21.4, "mean_absolute_difference_in_changes_between_members_as_percent_of_their_mean_size": 15.2}, "rev-vdW-DF2 against r²SCAN+rVV10": {"on_each_member's_sign": {"agree": 2, "disagree": 0}, "on_each_pair's_order": {"agree": 1, "disagree": 0}, "mean_difference": 0.015, "mean_absolute_difference_as_percent_of_the_mean_size": 4.8, "mean_absolute_difference_in_changes_between_members_as_percent_of_their_mean_size": 21.2}, "CCSD(T) on a cluster against r²SCAN+rVV10": {"on_each_member's_sign": {"agree": 2, "disagree": 0}, "on_each_pair's_order": {"agree": 1, "disagree": 0}, "mean_difference": 0.315, "mean_absolute_difference_as_percent_of_the_mean_size": 43.4, "mean_absolute_difference_in_changes_between_members_as_percent_of_their_mean_size": 33.3}, "RPBE against r²SCAN+rVV10": {"on_each_member's_sign": {"agree": 2, "disagree": 0}, "on_each_pair's_order": {"agree": 1, "disagree": 0}, "mean_difference": 0.4, "mean_absolute_difference_as_percent_of_the_mean_size": 55.2, "mean_absolute_difference_in_changes_between_members_as_percent_of_their_mean_size": 60.6}, "ωB97M-V on a cluster against r²SCAN+rVV10": {"on_each_member's_sign": {"agree": 2, "disagree": 0}, "on_each_pair's_order": {"agree": 1, "disagree": 0}, "mean_difference": 0.19, "mean_absolute_difference_as_percent_of_the_mean_size": 26.2, "mean_absolute_difference_in_changes_between_members_as_percent_of_their_mean_size": 18.2}}}, {"quantity": "the adsorption energy, in eV", "methods_and_checks": ["Plane-wave PAW DFT on slabs in VASP 6.6.1, with no zero-point terms. A learned potential proposed the structures, r²SCAN+rVV10 converged them, and any other method is a single point on those. Where 17 saddles from the same search were set against experiments, mostly for small molecules on silicon and metals, r²SCAN+rVV10's energy from the gas was off by 0.38 eV on average (70% of their mean size), and too low in 16. Against seven measured activation energies of eliminations from silanes, halodisilanes and germanes in the gas, r²SCAN+rVV10 with zero-point terms was off by 0.18 eV on average (8%), and missed our mark on the changes between like reactions (0.28 eV off, or about 100% of their mean size). On those molecules ωB97M-V (7%) and CCSD(T) (5%) met our marks. The highest step of one atom's removal didn't predict the measured activation energies of eight whole etches of Si and SiO₂, and missed our mark. Three of those, all by halogens or their atoms, had a stage for which no path to a stable product was found, and the other five were off by 0.8 eV on average (about 80%). These checks, and any counts of repeated searches, are from calculations in our DFT code, another code. The quickest 26 of 28 steps that were searched afresh in both codes had the same sort of outcome, though in one a search found only a part of the path. Their r²SCAN+rVV10 barriers and other energies differed by a mean 0.018 eV (under 2%), and by at most 0.05 eV but for two reaction energies (0.13 and 0.28 eV), whose searches probably found different products. The other 2 weren't compared. RPBE has no dispersion term, so can put a state that dispersion binds, as it does a large adsorbed molecule, far too high. The methods' agreement is therefore also counted without it. A value “on a cluster” is a hybrid's on the slab, corrected to the named method on a cluster that is cut from it, and so isn't independent of that hybrid's."], "members": [{"member": "HCl", "note": "Its own record lists a doubt. Its path starts with one bond already parted, for which no saddle was located.", "r²SCAN+rVV10": -0.5, "HSE06-D3(BJ)": -0.51, "rev-vdW-DF2": -0.46, "RPBE": -0.17}, {"member": "HF", "r²SCAN+rVV10": -0.77, "HSE06-D3(BJ)": -0.72, "rev-vdW-DF2": -0.7, "RPBE": -0.45}, {"member": "H₂O", "note": "Its own record lists a doubt.", "r²SCAN+rVV10": -0.75, "CCSD(T) on a cluster": -0.73, "HSE06-D3(BJ)": -0.73, "rev-vdW-DF2": -0.7, "RPBE": -0.41, "ωB97M-V on a cluster": -0.73}], "agreement": {"margin": 0.03, "all methods but RPBE and CCSD(T) on a cluster and ωB97M-V on a cluster": {"on_each_member's_sign": {"agree": 3, "disagree": 0}, "on_each_pair's_order": {"agree": 2, "disagree": 0, "too_close_to_tell": 1}}, "all methods": {"on_each_member's_sign": {"agree": 3, "disagree": 0}, "on_each_pair's_order": {"agree": 2, "disagree": 0, "too_close_to_tell": 1}}, "HSE06-D3(BJ) against r²SCAN+rVV10": {"on_each_member's_sign": {"agree": 3, "disagree": 0}, "on_each_pair's_order": {"agree": 2, "disagree": 0, "too_close_to_tell": 1}, "mean_difference": 0.02, "mean_absolute_difference_as_percent_of_the_mean_size": 4.0, "mean_absolute_difference_in_changes_between_members_as_percent_of_their_mean_size": 22.2}, "rev-vdW-DF2 against r²SCAN+rVV10": {"on_each_member's_sign": {"agree": 3, "disagree": 0}, "on_each_pair's_order": {"agree": 2, "disagree": 0, "too_close_to_tell": 1}, "mean_difference": 0.0533, "mean_absolute_difference_as_percent_of_the_mean_size": 7.9, "mean_absolute_difference_in_changes_between_members_as_percent_of_their_mean_size": 11.1}, "RPBE against r²SCAN+rVV10": {"on_each_member's_sign": {"agree": 3, "disagree": 0}, "on_each_pair's_order": {"agree": 2, "disagree": 0, "too_close_to_tell": 1}, "mean_difference": 0.33, "mean_absolute_difference_as_percent_of_the_mean_size": 49.0, "mean_absolute_difference_in_changes_between_members_as_percent_of_their_mean_size": 7.4}}}, {"quantity": "the reaction energy, in eV", "methods_and_checks": ["Plane-wave PAW DFT on slabs in VASP 6.6.1, with no zero-point terms. A learned potential proposed the structures, r²SCAN+rVV10 converged them, and any other method is a single point on those. Where 17 saddles from the same search were set against experiments, mostly for small molecules on silicon and metals, r²SCAN+rVV10's energy from the gas was off by 0.38 eV on average (70% of their mean size), and too low in 16. Against seven measured activation energies of eliminations from silanes, halodisilanes and germanes in the gas, r²SCAN+rVV10 with zero-point terms was off by 0.18 eV on average (8%), and missed our mark on the changes between like reactions (0.28 eV off, or about 100% of their mean size). On those molecules ωB97M-V (7%) and CCSD(T) (5%) met our marks. The highest step of one atom's removal didn't predict the measured activation energies of eight whole etches of Si and SiO₂, and missed our mark. Three of those, all by halogens or their atoms, had a stage for which no path to a stable product was found, and the other five were off by 0.8 eV on average (about 80%). These checks, and any counts of repeated searches, are from calculations in our DFT code, another code. The quickest 26 of 28 steps that were searched afresh in both codes had the same sort of outcome, though in one a search found only a part of the path. Their r²SCAN+rVV10 barriers and other energies differed by a mean 0.018 eV (under 2%), and by at most 0.05 eV but for two reaction energies (0.13 and 0.28 eV), whose searches probably found different products. The other 2 weren't compared. RPBE has no dispersion term, so can put a state that dispersion binds, as it does a large adsorbed molecule, far too high. The methods' agreement is therefore also counted without it. A value “on a cluster” is a hybrid's on the slab, corrected to the named method on a cluster that is cut from it, and so isn't independent of that hybrid's."], "members": [{"member": "HCl", "note": "Its own record lists a doubt.", "r²SCAN+rVV10": -0.26, "CCSD(T) on a cluster": -0.27, "HSE06-D3(BJ)": -0.23, "rev-vdW-DF2": -0.2, "RPBE": -0.35, "ωB97M-V on a cluster": -0.27}, {"member": "HF", "note": "It's to the lowest product found. The path's own is -0.74 eV in r²SCAN+rVV10.", "r²SCAN+rVV10": -0.84, "HSE06-D3(BJ)": -0.68, "rev-vdW-DF2": -0.72, "RPBE": -0.95}, {"member": "H₂O", "note": "Its own record lists a doubt.", "r²SCAN+rVV10": -0.52, "CCSD(T) on a cluster": -0.5, "HSE06-D3(BJ)": -0.38, "rev-vdW-DF2": -0.44, "RPBE": -0.52, "ωB97M-V on a cluster": -0.47}], "agreement": {"margin": 0.03, "all methods but CCSD(T) on a cluster and RPBE and ωB97M-V on a cluster": {"on_each_member's_sign": {"agree": 3, "disagree": 0}, "on_each_pair's_order": {"agree": 3, "disagree": 0}}, "all methods": {"on_each_member's_sign": {"agree": 3, "disagree": 0}, "on_each_pair's_order": {"agree": 3, "disagree": 0}}, "HSE06-D3(BJ) against r²SCAN+rVV10": {"on_each_member's_sign": {"agree": 3, "disagree": 0}, "on_each_pair's_order": {"agree": 3, "disagree": 0}, "mean_difference": 0.11, "mean_absolute_difference_as_percent_of_the_mean_size": 20.4, "mean_absolute_difference_in_changes_between_members_as_percent_of_their_mean_size": 22.4}, "rev-vdW-DF2 against r²SCAN+rVV10": {"on_each_member's_sign": {"agree": 3, "disagree": 0}, "on_each_pair's_order": {"agree": 3, "disagree": 0}, "mean_difference": 0.0867, "mean_absolute_difference_as_percent_of_the_mean_size": 16.0, "mean_absolute_difference_in_changes_between_members_as_percent_of_their_mean_size": 10.3}, "RPBE against r²SCAN+rVV10": {"on_each_member's_sign": {"agree": 3, "disagree": 0}, "on_each_pair's_order": {"agree": 3, "disagree": 0}, "mean_difference": -0.0667, "mean_absolute_difference_as_percent_of_the_mean_size": 12.3, "mean_absolute_difference_in_changes_between_members_as_percent_of_their_mean_size": 19.0}, "CCSD(T) on a cluster against r²SCAN+rVV10": {"on_each_member's_sign": {"agree": 2, "disagree": 0}, "on_each_pair's_order": {"agree": 1, "disagree": 0}, "mean_difference": 0.005, "mean_absolute_difference_as_percent_of_the_mean_size": 3.8, "mean_absolute_difference_in_changes_between_members_as_percent_of_their_mean_size": 11.5}, "ωB97M-V on a cluster against r²SCAN+rVV10": {"on_each_member's_sign": {"agree": 2, "disagree": 0}, "on_each_pair's_order": {"agree": 1, "disagree": 0}, "mean_difference": 0.02, "mean_absolute_difference_as_percent_of_the_mean_size": 7.7, "mean_absolute_difference_in_changes_between_members_as_percent_of_their_mean_size": 23.1}}}]}